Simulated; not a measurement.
{"material": "amorphous SiO₂/largely crystalline HfO₂ with an oxide layer of 50% B and 50% V", "family": "dipole layers between amorphous silica and largely crystalline hafnia", "design": {"dopant": "B", "codopant": "V", "share": 50}, "added_cations_1e14_per_cm2": {"B": 3.63, "V": 3.63}, "method": "Learned potentials made this structure. NEP89 quenched the two films, and PET-MAD relaxed them, and then, with every mass set to 25 u, melted the middle of the stack at 5000 K, held it at 3200 K for 4.5 ps, cooled it to 1400 K in 9 ps and then to 100 K, and relaxed it. r²SCAN at 500 eV (PAW, Γ point, dipole correction) then relaxed it for up to 12 steps, towards 0.12 eV/Å. Atoms tagged 0 stayed where the potentials put them, and those tagged 2 moved as one body. The undoped stacks' and crystalline oxides' values were calculated beforehand in the DFT code, with the same PAW files. A threshold shift is the vacuum step of a blank, which is the same stack with a layer of HfO₂, less this stack's.", "check_against_measurements": "This method missed its check: for six elements, differences between mean shifts were 0.32 V off, where 0.25 was allowed and predicting no change gives 0.44. That supports a large change's direction, and not its size. The other quantities are unchecked. No measured shift was compared for B. No measured shift was compared for V.", "limits": "There is no silicon channel, gate metal or fixed charge, and the layer was put at the interface by hand. The potentials have no explicit long-range electrostatics. PET-MAD's energies favour large dipoles more than r²SCAN's do, so it probably exaggerates differences between layers. The slab's free faces can set its gap. The melt's height is fixed by an assumed volume for each oxide, which the added thickness mostly repeats.", "note": "This is one small glass. Its step scatters from glass to glass by 0.6 to 1.2 V, depending on the layer, so only the mean of many is a prediction. A state's shares are as the DFT code divides it among the atoms, and another division would give other shares.", "zero_of_the_shifts": "The blank only adds HfO₂ to HfO₂, which should shift nothing, yet its vacuum step lies 0.26 ± 0.05 V from that of the stack with no layer, for an unknown cause. So the zero of these shifts is unsure by about that much, and those from the blank were mostly more negative than the measured ones. This layer's mean shift is negative from the blank and positive from the stack with no layer, so the calculation doesn't show which way it moves a threshold.", "threshold_shift_of_all_cells_V": {"mean": -0.164, "standard_error": 0.074, "cells": 119, "mean_from_the_stack_with_no_layer": 0.111}, "r2SCAN": {"vacuum_step_hafnia_less_silica_eV": -1.409, "slab_gap_eV": 1.967, "highest_filled_state_shares": {"O": 0.95, "Si": 0.0, "Hf": 0.05, "B": 0.0, "V": 0.0}, "lowest_empty_state_shares": {"O": 0.26, "Si": 0.0, "Hf": 0.03, "B": 0.0, "V": 0.71}, "threshold_shift_V": 0.07, "largest_force_left_eV_per_angstrom": 0.901, "dopants": {"B": {"effective_coordination_number": 2.94, "oxygen_bond_angstrom": 1.369, "share_of_its_oxygens_on_Si": 0.42, "share_of_its_oxygens_on_Hf": 0.67}, "V": {"effective_coordination_number": 3.99, "oxygen_bond_angstrom": 1.748, "share_of_its_oxygens_on_Si": 0.24, "share_of_its_oxygens_on_Hf": 0.65}}, "Si_O_Si_bridges": 42, "oxygens_on_one_Si": 12, "O_O_bonds": 0}, "structure_from_the_learned_potentials": {"cell_angstrom": [10.5, 10.5, 30.0], "elements": "O Si O O O O Si O O O Si O O O Si O O Si O Si O Si O O O Si O Si Si O Si Si O O O O Si O O O O O Si O O O O O Si Si Si Si O O O O O O O O Si O O Si Si Si O O Si O Si O Hf O O O Hf Hf Hf O O O Hf Hf O O O Hf Hf O O Hf O O O O Hf O O Hf Hf Hf O O O O O O Hf O Hf O O O O O Hf O Hf Hf O Hf O Hf O O O O O O Hf O Hf O O O O O Hf Hf O O O O O O O O O O O B O O O B V V O O O O O B O V B V", "tags": "101011110110010110111010100010111101110000100001001010100100000101101100222222211122122112121111122112221122211121212121212121212211221212111211111111111111111111111111", "positions_angstrom": [[3.438, 7.218, 15.153], [9.276, 6.598, 9.109], [1.373, 9.878, 10.599], [2.996, 5.014, 5.392], [8.425, 3.355, 10.221], [7.13, 9.978, 12.952], [8.881, 4.609, 11.156], [9.141, 6.964, 16.227], [1.563, 6.036, 7.123], [8.568, 6.08, 10.5], [2.14, 1.627, 12.377], [9.256, 2.443, 7.677], [2.486, 1.594, 9.117], [6.948, 1.816, 11.787], [8.118, 1.306, 7.566], [8.881, 0.696, 11.051], [3.844, 6.414, 12.098], [5.619, 5.34, 8.663], [3.239, 0.774, 11.555], [2.659, 0.258, 10.1], [8.347, 4.315, 12.63], [3.418, 9.474, 7.646], [1.827, 5.095, 13.251], [8.483, 7.932, 8.591], [5.98, 5.208, 12.917], [4.455, 5.193, 6.095], [5.246, 6.572, 5.733], [1.819, 4.564, 6.46], [7.197, 4.54, 13.73], [4.248, 5.209, 7.753], [1.707, 3.702, 14.045], [1.129, 3.828, 10.459], [1.41, 7.132, 11.599], [10.475, 4.625, 11.249], [0.328, 7.123, 9.056], [6.076, 7.682, 12.144], [8.02, 0.718, 12.477], [2.407, 4.81, 10.647], [0.644, 3.569, 8.964], [4.739, 2.2, 7.809], [10.146, 8.079, 6.682], [4.772, 8.794, 7.071], [6.162, 8.751, 13.395], [6.522, 4.073, 8.144], [7.016, 1.912, 6.532], [3.622, 9.763, 9.249], [6.17, 6.789, 8.191], [4.669, 2.254, 16.447], [5.922, 2.996, 7.053], [5.887, 7.631, 6.818], [7.862, 1.839, 10.411], [8.675, 8.676, 7.165], [2.797, 2.644, 13.454], [8.685, 10.321, 7.214], [1.322, 2.463, 11.262], [0.257, 4.085, 6.357], [2.465, 3.141, 6.981], [6.866, 8.161, 14.732], [2.119, 8.528, 7.5], [7.323, 1.287, 8.98], [10.026, 3.853, 7.81], [3.101, 0.407, 6.913], [5.366, 3.873, 5.793], [5.412, 6.222, 11.8], [0.922, 7.451, 7.562], [3.3, 8.763, 14.64], [4.685, 9.225, 13.894], [9.201, 5.213, 8.211], [2.357, 5.862, 11.903], [5.55, 5.531, 10.296], [3.167, 1.871, 7.661], [7.318, 8.254, 6.328], [9.716, 2.444, 23.078], [8.361, 9.448, 24.539], [3.11, 5.944, 24.548], [8.36, 5.943, 24.54], [9.729, 5.943, 23.071], [7.059, 4.191, 24.177], [9.728, 9.445, 23.07], [2.156, 8.911, 13.469], [0.253, 2.95, 14.016], [4.031, 9.553, 20.984], [1.814, 7.693, 24.178], [7.066, 7.694, 24.17], [9.536, 5.845, 21.028], [8.302, 0.708, 22.588], [5.911, 2.446, 24.606], [8.335, 0.647, 20.487], [10.392, 7.653, 20.459], [3.052, 4.186, 22.597], [1.778, 4.718, 17.729], [1.806, 0.696, 24.185], [6.636, 3.268, 14.566], [1.538, 7.238, 17.245], [9.853, 4.153, 18.876], [1.521, 8.564, 19.785], [1.885, 9.298, 17.668], [0.658, 2.444, 24.608], [5.581, 4.191, 22.793], [2.91, 4.444, 20.461], [0.423, 2.218, 19.013], [4.476, 5.944, 23.076], [0.333, 4.191, 22.795], [5.921, 5.949, 24.598], [1.782, 0.582, 18.985], [7.216, 2.418, 20.197], [3.065, 7.696, 22.594], [5.58, 0.698, 22.794], [4.464, 2.445, 23.085], [9.629, 2.356, 20.855], [3.145, 0.874, 20.444], [1.751, 6.113, 20.322], [5.922, 9.442, 24.6], [4.354, 2.457, 20.959], [5.591, 7.696, 22.782], [6.778, 10.132, 19.852], [7.059, 0.697, 24.177], [4.138, 4.029, 18.942], [4.476, 9.446, 23.078], [7.525, 8.178, 16.52], [3.102, 2.447, 24.566], [10.488, 5.918, 17.674], [8.303, 4.185, 22.589], [8.498, 4.181, 20.402], [0.669, 5.947, 24.602], [9.558, 9.477, 20.939], [3.11, 9.447, 24.55], [1.824, 2.704, 20.354], [0.332, 0.698, 22.794], [3.051, 0.708, 22.599], [3.202, 5.968, 16.628], [5.915, 9.287, 17.429], [1.808, 4.191, 24.184], [8.353, 2.446, 24.557], [4.294, 5.925, 20.97], [0.343, 7.695, 22.785], [5.691, 7.822, 19.802], [8.316, 7.696, 22.584], [5.545, 2.692, 19.085], [3.292, 7.656, 20.294], [6.729, 5.048, 19.812], [0.668, 9.441, 24.601], [3.7, 8.95, 18.637], [4.045, 6.496, 18.403], [2.847, 9.603, 15.954], [9.558, 7.28, 18.771], [1.035, 2.538, 17.123], [9.066, 1.286, 13.604], [4.825, 4.917, 16.097], [4.658, 0.845, 18.966], [8.333, 9.878, 17.047], [10.381, 1.678, 13.588], [6.694, 3.398, 17.542], [6.658, 6.673, 17.674], [7.884, 5.536, 14.821], [9.456, 10.382, 17.569], [5.748, 6.306, 19.032], [1.093, 8.808, 12.065], [9.894, 4.842, 16.05], [9.38, 0.813, 18.659], [0.893, 0.841, 13.122], [10.07, 8.828, 12.477], [2.133, 4.113, 15.583], [8.972, 5.719, 15.601], [0.151, 10.009, 17.118], [5.712, 3.432, 16.115], [1.601, 3.684, 16.812], [5.361, 9.614, 18.924]]}, "structure_after_r2SCAN": {"cell_angstrom": [10.5, 10.5, 30.0], "elements": "O Si O O O O Si O O O Si O O O Si O O Si O Si O Si O O O Si O Si Si O Si Si O O O O Si O O O O O Si O O O O O Si Si Si Si O O O O O O O O Si O O Si Si Si O O Si O Si O Hf O O O Hf Hf Hf O O O Hf Hf O O O Hf Hf O O Hf O O O O Hf O O Hf Hf Hf O O O O O O Hf O Hf O O O O O Hf O Hf Hf O Hf O Hf O O O O O O Hf O Hf O O O O O Hf Hf O O O O O O O O O O O B O O O B V V O O O O O B O V B V", "tags": "101011110110010110111010100010111101110000100001001010100100000101101100222222211122122112121111122112221122211121212121212121212211221212111211111111111111111111111111", "positions_angstrom": [[3.681, 7.319, 15.041], [9.276, 6.598, 9.109], [1.39, 9.95, 10.618], [2.996, 5.014, 5.392], [8.397, 3.378, 10.185], [7.335, 9.936, 12.881], [8.852, 4.615, 11.138], [9.06, 6.904, 16.192], [1.563, 6.036, 7.123], [8.58, 6.097, 10.498], [2.294, 1.716, 12.347], [9.256, 2.443, 7.677], [2.486, 1.594, 9.117], [7.034, 1.766, 11.782], [8.118, 1.306, 7.566], [9.005, 0.76, 10.981], [3.82, 6.604, 11.937], [5.619, 5.34, 8.663], [3.341, 0.807, 11.521], [2.695, 0.283, 10.099], [8.237, 4.366, 12.58], [3.418, 9.474, 7.646], [1.896, 5.19, 13.145], [8.483, 7.932, 8.591], [5.856, 5.288, 12.924], [4.455, 5.193, 6.095], [5.246, 6.572, 5.733], [1.819, 4.564, 6.46], [7.081, 4.552, 13.674], [4.248, 5.209, 7.753], [1.798, 3.804, 13.95], [1.135, 3.901, 10.442], [1.305, 7.233, 11.59], [10.44, 4.569, 11.285], [0.328, 7.123, 9.056], [6.145, 7.712, 12.066], [8.177, 0.717, 12.426], [2.334, 4.989, 10.531], [0.644, 3.569, 8.964], [4.739, 2.2, 7.809], [10.146, 8.079, 6.682], [4.772, 8.794, 7.071], [6.273, 8.789, 13.299], [6.522, 4.073, 8.144], [7.016, 1.912, 6.532], [3.622, 9.763, 9.249], [6.17, 6.789, 8.191], [4.386, 2.127, 15.89], [5.922, 2.996, 7.053], [5.887, 7.631, 6.818], [7.901, 1.847, 10.389], [8.675, 8.676, 7.165], [2.928, 2.758, 13.408], [8.685, 10.321, 7.214], [1.502, 2.572, 11.238], [0.257, 4.085, 6.357], [2.465, 3.141, 6.981], [6.902, 8.161, 14.663], [2.119, 8.528, 7.5], [7.323, 1.287, 8.98], [10.026, 3.853, 7.81], [3.101, 0.407, 6.913], [5.366, 3.873, 5.793], [5.39, 6.293, 11.75], [0.922, 7.451, 7.562], [3.466, 8.849, 14.525], [4.816, 9.356, 13.75], [9.201, 5.213, 8.211], [2.338, 6.01, 11.805], [5.556, 5.525, 10.29], [3.167, 1.871, 7.661], [7.318, 8.254, 6.328], [9.909, 2.599, 22.946], [8.554, 9.603, 24.406], [3.303, 6.099, 24.416], [8.554, 6.098, 24.408], [9.922, 6.098, 22.939], [7.252, 4.346, 24.045], [9.922, 9.6, 22.937], [2.276, 8.955, 13.4], [0.364, 3.018, 13.918], [4.227, 9.708, 20.857], [2.007, 7.849, 24.046], [7.259, 7.85, 24.037], [9.73, 5.966, 20.902], [8.495, 0.863, 22.456], [6.104, 2.601, 24.474], [8.545, 0.734, 20.351], [10.559, 7.756, 20.32], [3.246, 4.341, 22.465], [1.91, 4.802, 17.649], [1.999, 0.851, 24.053], [6.515, 3.213, 14.37], [1.577, 7.321, 16.985], [9.98, 4.259, 18.701], [1.664, 8.594, 19.531], [1.98, 9.382, 17.494], [0.852, 2.599, 24.476], [5.774, 4.347, 22.661], [3.092, 4.623, 20.346], [0.578, 2.308, 18.846], [4.67, 6.099, 22.944], [0.526, 4.347, 22.663], [6.114, 6.104, 24.466], [1.848, 0.663, 18.922], [7.468, 2.55, 20.183], [3.258, 7.851, 22.462], [5.773, 0.853, 22.661], [4.657, 2.6, 22.953], [9.875, 2.479, 20.708], [3.325, 1.006, 20.253], [1.92, 6.245, 20.362], [6.115, 9.598, 24.467], [4.464, 2.673, 20.837], [5.784, 7.851, 22.65], [6.945, 10.281, 19.752], [7.252, 0.852, 24.045], [4.618, 4.456, 18.907], [4.669, 9.601, 22.945], [7.509, 8.177, 16.462], [3.295, 2.602, 24.434], [10.563, 5.998, 17.479], [8.496, 4.34, 22.457], [8.744, 4.302, 20.291], [0.862, 6.103, 24.47], [9.768, 9.609, 20.8], [3.303, 9.602, 24.418], [2.061, 2.895, 20.059], [0.526, 0.854, 22.662], [3.244, 0.863, 22.467], [3.302, 6.086, 16.511], [6.014, 9.347, 17.356], [2.001, 4.346, 24.052], [8.546, 2.601, 24.425], [4.523, 6.096, 20.827], [0.536, 7.85, 22.653], [5.714, 7.903, 19.609], [8.509, 7.851, 22.452], [5.811, 2.834, 19.172], [3.461, 7.829, 20.153], [6.979, 5.139, 19.646], [0.862, 9.596, 24.469], [3.789, 9.28, 18.53], [3.928, 6.717, 18.319], [3.002, 9.684, 15.83], [9.719, 7.338, 18.648], [1.193, 2.625, 16.966], [9.214, 1.311, 13.544], [4.786, 4.815, 16.072], [4.844, 1.057, 18.897], [8.492, 9.778, 16.998], [10.52, 1.733, 13.526], [6.529, 2.991, 17.325], [6.509, 6.631, 17.558], [7.782, 5.458, 14.833], [9.578, 10.44, 17.433], [5.708, 6.182, 18.96], [1.109, 8.917, 12.087], [9.952, 4.864, 15.866], [9.488, 0.91, 18.485], [1.053, 0.911, 13.084], [10.112, 9.018, 12.581], [2.179, 4.282, 15.47], [8.921, 5.663, 15.53], [0.287, 10.172, 16.924], [5.532, 3.249, 15.89], [1.737, 3.794, 16.7], [5.512, 9.658, 18.88]]}, "run_times": ["melt and quench of 2 cells with the learned potential PET-MAD, 64 runs (168 atoms): 3,073 to 8,856 s each on 4 vCPUs (AMD EPYC, Intel Xeon).", "r²SCAN relaxation, 128 runs (168 atoms): 133 to 904 s each on 16 vCPUs (AMD EPYC, Intel Xeon).", "HSE06 single point, 4 runs (168 atoms): 426 to 1,150 s each on 16 vCPUs (AMD EPYC, Intel Xeon)."]}